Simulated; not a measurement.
{"formula": "BaCu2Te2", "space_group": "Pnma", "property": "band gap under pressure", "method": {"name": "r²SCAN+rVV10, from cells of slightly less and more volume with the shape and atoms relaxed, at 0 K", "program": "dft", "known_error": "In our tests of r²SCAN on nine mostly stiff crystals without moments, the gap's dE/d ln V was on average 1.0 eV from the measured one and its dE/dP 7 meV per GPa, though a soft crystal's error per GPa can be many times that."}, "notes": ["The slopes leave out spin–orbit coupling, which can change them.", "The remaining notes are on the crystal's structure and ground state.", "r²SCAN+rVV10 puts Cu's and Ag's filled d levels too high, so such a compound's gap is typically 0.6 to 1.1 eV too narrow, and can close.", "With spin–orbit coupling a gap in r²SCAN+rVV10 is usually too narrow, so it needn't be nearer the real one than the gap without."], "caution": "The crystal's structure or ground state is in some doubt; see the notes after the results.", "structure": {"cell": {"a": 10.025, "b": 4.42, "c": 11.434}, "sites": [["Ba", "4c", 0.242, 0.25, 0.1772], ["Cu", "4c", 0.0542, 0.25, 0.887], ["Cu", "4c", 0.0749, 0.25, 0.4558], ["Te", "4c", 0.3401, 0.25, 0.4613], ["Te", "4c", 0.4765, 0.25, 0.8307]], "relaxed_in": "r²SCAN+rVV10", "starting_structure": "a calculated one from the Materials Project"}, "values": {"gap_slope_with_pressure_meV_per_GPa": -39.0, "gap_slope_with_log_volume_eV": 2.14, "least_direct_gap_slope_with_log_volume_eV": 1.96, "hydrostatic_bulk_modulus_GPa": 54.7}, "ground_state": {"method": "r²SCAN+rVV10", "program": "dft", "energy_above_hull_meV_per_atom": 16, "band_gap_eV": 0.74, "band_gap_with_spin_orbit_eV": 0.63, "magnetic_order": "none"}, "notes_on_the_results": {"notes": ["With 2% less and more volume (steps of 0.02 in ln V), and the shape and atoms relaxed, the pressure changes by +1.15 and −1.04 GPa, which is a bulk modulus of 54.7 GPa. Each 1% of volume changes a by 0.44%, b by 0.31% and c by 0.25%.", "The r²SCAN+rVV10 gap changes by −44 meV when squeezed and by +42 meV when stretched, so dE/d ln V is 2.14 eV and dE/dP is −39.0 meV per GPa.", "The least direct gap changes by −40 meV when squeezed and by +38 meV when stretched, so its dE/d ln V is 1.96 eV and its dE/dP is −35.8 meV per GPa.", "The remaining notes are on the crystal's structure and ground state.", "Learned potentials relaxed some other structures of this formula and put them higher, and DFT didn't calculate them, so one may still be lower.", "The ground state's band edges weren't searched for again with spin–orbit coupling, so its gap with that may be too wide."]}, "run_times": {"this_property": ["r²SCAN+rVV10 relaxation in a fixed cell, 6 runs (20 atoms, 84 k-points): from 20 s (1 step) to 37 s (5 steps) on 16 vCPUs (AMD EPYC), summing to 3.0 min.", "r²SCAN+rVV10 single point with band energies, 3 runs (20 atoms, bands at 25 k-points): from 12 s (40 k-points) to 18 s (63 k-points) on 16 vCPUs (AMD EPYC), summing to 47 s.", "Together these used 60 vCPU-minutes."]}}